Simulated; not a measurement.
{"material": "amorphous As₃₁Ge₇Se₆₂", "family": "infrared chalcogenide glasses", "design": {"base": "Se", "second": "Ge", "second_percent": 7, "third": "As", "third_percent": 31, "fourth": null, "fourth_percent": 0}, "nominal_atomic_percent": {"As": 31.0, "Ge": 7.0, "Se": 62.0}, "method": "One cell of this glass, which learned potentials quenched from the melt and DFT then relaxed. One cell's values scatter about the glass's. The melts were cooled under a load, which was chosen to bring six trial glasses near their measured densities. So fast a quench leaves more disorder than a real glass has, and the composition may really crystallise or unmix. VASP then calculated the cells in r²SCAN+rVV10 at one k-point, without spin. A cell counts as relaxed if no force is over 0.15 eV/Å. A learned potential proposes how the ions follow a strain or a field, and directions in which it slides are pinned. That can leave one cell's modulus a fifth too high. The moduli are Voigt's averages, an upper bound. Neighbours are counted within 0.4 Å of the sum of their covalent radii but not across four-membered rings, and their means are over the atoms. The mean bond length averages each kind of bond's median. The formation energy is from the elements' crystals and molecules, whose runs had their own cutoff and k-meshes, with no correction. The electrons' responses are plain r²SCAN's. The spectrum is of independent electrons on a finer mesh, with the empty bands raised by HSE06's shift. Tauc's line is fitted where α is 100,000 to 400,000 per cm. The index is at 1550 nm, from that spectrum alone. The index leaves out the defects' absorption, below the Tauc gap or under 0.25 eV in r²SCAN. A nearly gapless cell's index can be a fifth from the others'.", "check_against_measurements": {"summary": "Against measurements on chalcogenide films and glasses, this method's mean error, and its root-mean-square error in a change, were: density 3% low and 4% (32 cases, and 1 with no value); Young's modulus 14% low and 20% (32 cases); index 7% high and 11% (18 cases); dielectric constant κ 4% high and 24% (8 cases, and 2 with no value); Tauc gap 22% low and 29% (27 cases). Over amorphous materials of all sorts, they were 1% high and 2% for 50 bond lengths, and 1% high and 13% for 53 coordination numbers. Between like materials the Tauc gap did no better than predicting no change. There were too few cases to judge dielectric constant κ. No formation energy or thermal conductivity was compared.", "properties": {"density": {"bar": "met", "least_change_taken_as_resolved": "10%"}, "Young's modulus": {"bar": "missed, with an error in a change of 20%, against a bar of 13% and 44% for predicting no change", "least_change_taken_as_resolved": "22%"}, "refractive index": {"bar": "missed, with an error in a change of 11%, against a bar of 3.5% and 22% for predicting no change", "least_change_taken_as_resolved": "13%"}, "mean bond length": {"bar": "missed, with an error in a change of 2.7% among films, against a bar of 2% and 22% for predicting no change", "least_change_taken_as_resolved": "4%"}, "mean coordination number": {"bar": "missed, with an error in a change of 13% (15% among films), against a bar of 10% and 69% for predicting no change", "least_change_taken_as_resolved": "17%"}}, "failed": {"Tauc gap, between like materials": "an error in a change of 29%, against a bar of 9% and 24% for predicting no change"}}, "atoms_in_the_cell": {"As": 32, "Ge": 7, "Se": 64}, "density_g_per_cm3": 4.223, "youngs_modulus_gpa": 12.488, "mean_coordination": 2.466, "mean_bond_length_angstrom": 2.414, "formation_energy_ev_per_atom": -0.058, "bulk_modulus_gpa": 10.115, "shear_modulus_gpa": 4.825, "failures": [], "structure_from_the_learned_potential": {"cubic_cell_side_angstrom": 14.611, "positions_angstrom": {"As": [[0.748, 11.145, 8.017], [11.641, 8.389, 2.13], [13.295, 10.693, 2.914], [9.816, 13.813, 9.865], [9.962, 8.643, 10.418], [13.959, 14.543, 8.49], [8.096, 14.42, 3.413], [8.601, 8.446, 3.144], [10.952, 1.155, 13.675], [11.999, 3.414, 6.126], [4.162, 4.92, 4.302], [1.758, 9.544, 4.948], [0.197, 6.862, 8.705], [9.496, 7.419, 13.476], [5.411, 10.914, 0.665], [7.689, 7.995, 9.656], [5.479, 2.014, 3.617], [1.75, 8.209, 10.237], [1.411, 0.743, 12.984], [5.472, 2.616, 11.54], [13.117, 13.196, 11.752], [0.912, 3.77, 0.357], [4.377, 3.37, 8.118], [14.539, 12.94, 0.568], [13.529, 3.464, 9.116], [8.295, 7.974, 6.378], [1.439, 1.781, 5.577], [2.162, 10.714, 14.545], [2.797, 10.22, 9.222], [4.546, 6.788, 8.614], [3.258, 1.771, 2.477], [12.797, 10.506, 5.37]], "Ge": [[12.054, 5.385, 3.655], [13.909, 6.357, 0.834], [4.172, 13.204, 12.568], [8.314, 0.006, 6.674], [6.314, 13.598, 9.223], [7.081, 4.943, 12.884], [5.376, 7.987, 3.89]], "Se": [[10.126, 13.985, 2.191], [5.844, 4.214, 2.726], [10.55, 6.135, 2.01], [11.154, 5.679, 5.825], [13.626, 9.79, 10.887], [10.22, 13.458, 7.483], [14.559, 5.212, 10.438], [12.889, 8.261, 9.2], [14.215, 0.211, 6.139], [3.696, 0.575, 13.81], [14.057, 6.597, 3.22], [11.343, 12.066, 10.487], [2.244, 0.168, 3.97], [0.583, 1.755, 9.467], [9.704, 9.614, 1.351], [7.964, 12.306, 10.309], [5.091, 3.894, 13.584], [3.484, 3.28, 10.353], [3.522, 1.489, 6.857], [2.224, 11.856, 12.378], [6.759, 1.015, 1.834], [10.926, 9.126, 5.043], [5.192, 12.635, 7.397], [7.262, 1.076, 8.507], [12.771, 8.19, 14.507], [4.017, 9.131, 14.458], [2.969, 5.277, 7.542], [0.891, 9.846, 2.701], [6.187, 6.796, 5.78], [8.706, 6.381, 8.189], [7.073, 7.278, 13.136], [10.086, 2.948, 12.325], [7.698, 10.37, 4.387], [7.089, 4.26, 10.631], [1.29, 3.113, 12.697], [8.873, 14.604, 13.357], [0.131, 0.707, 0.437], [13.116, 4.187, 0.318], [1.499, 6.105, 14.608], [3.588, 8.741, 7.499], [3.336, 6.962, 3.323], [9.105, 12.896, 0.4], [2.237, 3.77, 3.353], [13.667, 13.082, 2.793], [7.585, 9.657, 7.892], [6.67, 7.686, 1.936], [1.8, 11.748, 5.915], [6.641, 13.237, 5.594], [0.441, 8.468, 12.219], [10.327, 6.486, 11.406], [14.373, 8.717, 5.939], [6.099, 12.051, 13.218], [12.485, 3.06, 3.788], [3.462, 12.175, 1.336], [12.474, 12.463, 13.967], [3.63, 7.001, 10.894], [9.575, 9.661, 12.568], [12.388, 0.882, 11.739], [1.283, 13.225, 9.092], [5.324, 10.342, 4.127], [9.046, 4.17, 14.058], [8.955, 1.487, 4.928], [4.347, 14.137, 10.383], [14.196, 4.124, 6.904]]}}, "structure_relaxed_by_dft": {"cubic_cell_side_angstrom": 14.628, "positions_angstrom": {"As": [[0.677, 11.103, 8.035], [11.532, 8.381, 2.371], [13.48, 10.624, 2.745], [9.778, 13.818, 9.862], [9.967, 8.857, 10.492], [13.926, 0.012, 8.456], [8.13, 14.474, 3.329], [8.329, 8.452, 3.145], [10.962, 1.14, 13.648], [12.242, 3.297, 6.166], [4.119, 4.829, 4.366], [1.818, 9.535, 5.007], [0.449, 7.004, 8.869], [9.471, 7.488, 13.498], [5.261, 10.85, 0.658], [7.687, 8.284, 9.679], [5.527, 2.024, 3.511], [1.769, 8.347, 10.557], [1.427, 0.71, 12.992], [5.621, 2.497, 11.479], [13.078, 13.203, 11.794], [0.904, 3.737, 0.336], [4.463, 3.459, 8.133], [14.518, 12.981, 0.517], [13.718, 3.553, 9.106], [8.324, 8.045, 6.387], [1.489, 1.824, 5.558], [2.002, 10.711, 14.543], [2.764, 10.216, 9.251], [4.623, 6.899, 8.645], [3.256, 1.717, 2.428], [12.919, 10.395, 5.209]], "Ge": [[12.097, 5.307, 3.687], [13.911, 6.371, 0.817], [4.123, 13.116, 12.528], [8.265, 0.02, 6.674], [6.292, 13.611, 9.246], [7.172, 4.913, 12.877], [5.226, 7.962, 3.973]], "Se": [[10.158, 13.987, 2.127], [5.804, 4.28, 2.719], [10.521, 6.151, 2.129], [11.196, 5.496, 5.857], [13.567, 9.726, 11.059], [10.146, 13.436, 7.486], [0.14, 5.235, 10.477], [13.031, 8.252, 9.277], [14.208, 0.252, 6.106], [3.734, 0.513, 13.737], [14.01, 6.664, 3.213], [11.334, 12.081, 10.495], [2.287, 0.148, 4.008], [0.684, 1.751, 9.433], [9.59, 9.56, 1.427], [7.925, 12.308, 10.35], [5.324, 3.632, 13.621], [3.597, 3.225, 10.371], [3.638, 1.658, 6.756], [2.128, 11.82, 12.347], [6.91, 1.176, 1.73], [11.033, 8.958, 4.788], [5.176, 12.707, 7.394], [7.29, 1.073, 8.582], [12.851, 8.216, 14.416], [3.827, 9.1, 14.464], [3.035, 5.342, 7.608], [1.025, 9.685, 2.69], [6.208, 6.836, 5.808], [8.745, 6.606, 8.292], [7.035, 7.245, 13.125], [10.119, 2.919, 12.263], [7.482, 10.461, 4.333], [7.138, 4.253, 10.615], [1.369, 3.089, 12.707], [8.889, 14.594, 13.359], [0.198, 0.726, 0.476], [13.118, 4.19, 0.327], [1.508, 6.076, 0.025], [3.696, 8.832, 7.509], [3.173, 6.897, 3.536], [9.057, 12.881, 0.397], [2.21, 3.706, 3.298], [13.857, 13.015, 2.819], [7.735, 9.852, 7.798], [6.424, 7.703, 1.935], [1.606, 11.775, 5.88], [6.566, 13.347, 5.567], [0.051, 8.406, 12.643], [10.346, 6.659, 11.406], [14.431, 8.63, 5.923], [6.025, 11.929, 13.191], [12.657, 3.006, 3.796], [3.352, 12.193, 1.274], [12.363, 12.608, 14.038], [3.766, 7.156, 10.892], [9.553, 9.775, 12.7], [12.408, 0.875, 11.687], [1.176, 13.226, 9.075], [5.132, 10.328, 4.212], [9.268, 4.327, 13.954], [9.025, 1.446, 4.93], [4.222, 13.926, 10.291], [14.384, 4.231, 6.89]]}}, "run_times": ["melt and quench on a learned NEP in LAMMPS, and an anneal on PET-MAD-S 1.6, 6 runs (97 to 103 atoms): 962 to 1,204 s each on 4 vCPUs (AMD EPYC).", "r²SCAN+rVV10 relaxation in VASP, 6 runs (97 to 103 atoms): 338 to 2,059 s each on 16 vCPUs (AMD EPYC, Intel Xeon).", "r²SCAN response to a field in VASP, 3 runs (97 to 103 atoms): 1,924 to 2,221 s each on 16 vCPUs (AMD EPYC).", "r²SCAN+rVV10 force constants in VASP, 3 runs (97 to 103 atoms): 623 to 810 s each on 16 vCPUs (AMD EPYC).", "r²SCAN+rVV10 elastic constants in VASP, 6 runs (97 to 103 atoms): 847 to 1,156 s each on 16 vCPUs (AMD EPYC, Intel Xeon).", "HSE06 levels in VASP, 4 runs (97 to 103 atoms): 161 to 304 s each on 16 vCPUs (AMD EPYC, Intel Xeon).", "r²SCAN optical spectrum in VASP, 4 runs (97 to 103 atoms): 365 to 604 s each on 16 vCPUs (AMD EPYC, Intel Xeon).", "r²SCAN response to a field in VASP, with no result: 161 s on 16 vCPUs (AMD EPYC)."]}